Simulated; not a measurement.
{"series": "Guests making the same hops into vacancies of amorphous Zr₄₁Si₁₁N₄₈, in which only the guest changes", "guest": "Pd", "host": "amorphous Zr₄₁Si₁₁N₄₈", "what": "One Pd atom on a site of Zr, hopping into a vacancy of that site's element beside it. A real glass needn't diffuse by vacancies, which can close up, above all when it's warm.", "method": "Plane-wave PAW DFT in our DFT code, in neutral cells at the host's own lattice, with a Gaussian smearing of 0.1 eV and no vibrational terms. r²SCAN relaxed the atoms to about 0.025 eV/Å, and ran climbing-image elastic bands to 0.06, at the one k-point (¼, ¼, ¼) and without the program's default test that a top has only one unstable direction. Its energies are single points with a search for lower electronic states, on a shifted 2×2×2 mesh, with a smooth cutoff centred on 510 eV, and are extrapolated to no smearing. PBEsol and RPBE have the same structures, scaled to the host's volume in that functional, with no relaxation or search of their own, so a very low barrier can come out negative. They start from r²SCAN's state, or for a foreign guest from V to Ni afresh, with a moment on it.", "search": "The learned potential PET-MAD-S 1.6 tried 24 random vacancies, each with up to three of its nearest like atoms. 19 stayed open at both ends of a hop with a barrier, and each took its easiest such hop. r²SCAN ran 11 of them for the host's own atom, and these are among those that it confirmed. So they aren't a fair sample of all its sites, and probably favour that atom over a guest. A guest starts from that atom's band. The potential also relaxed three bowed paths for it, and r²SCAN ran the lowest that went another way, if that was about as low. Other neighbours' hops, and the vacancy's way back round the guest, weren't tried.", "definitions": "The substitution energy is that of exchanging a host atom for the guest, with both elements as reservoirs. It and the binding count from any lower state to which the host relaxed once its atom was put back (host_settled_by_eV). A vacancy's formation energy is against its own element too. The binding is positive where the guest makes the vacancy cheaper to form. The barrier is the path's top over its start. The activation over the host's own atom is the guest's barrier, less that atom's on the same hop and less the binding. An element's reference is its crystal, relaxed in each functional: face-centred cubic Pd (μB an atom: 0.4 in r²SCAN, 0.2 in PBEsol, 0.4 in RPBE, though the real metal is no magnet); hexagonal close-packed Zr. A rate is (kT/h) exp(−barrier/kT), with that prefactor assumed, for a guest that is already at the start. It ignores the hop back, and so is no rate of diffusion. Neighbours lie within 0.45 Å of the sum of the two covalent radii. Charges and volumes are Bader's, and are null where the program warned of unstable basins at or beside the guest, and for Be, whose charges proved erratic. Moments are Hirshfeld's, and in a host that is otherwise no magnet a small one on the cell alone may be an artefact. atoms_near lists those within 3.6 Å of the guest, by their x, y and z from it in Å. band is at the one k-point, and gives each image's distance of the guest from its start in Å, and its energy in eV. Of the other bands, an unfinished one was usually stopped as too high, so its top is no saddle, and one to no well ends under 0.05 eV below its top. band's_warnings are the program's own codes. estimated_change_at_a_relaxed_volume_eV comes from the pressures and the bulk modulus, and isn't included in any value.", "lab_check": "This sort of host hasn't been checked. In metallic glasses, changes between guests in the main method's mean activation over the host's own atom missed those in measured activation energies of diffusion by 105% of their size.", "known_errors": "Sites differ, and one guest's barriers in one host scatter by a median 60% of their mean. A missed path leaves a barrier too high. Twice as many bowed paths from another seed moved 48 barriers by a mean of 0.000 eV (0.0% of their mean size). Going from the one k-point to the mesh moved 1309 barriers of voids and vacancies by a mean of 0.05 eV (5% of their mean size), and a 3×3×3 mesh then moved 16 voids' barriers by a mean of 0.02 eV (1% of their mean size). VASP's r²SCAN, on the same structures, differed from 23 barriers by a mean of 0.005 eV (0.5% of their mean size). The test of a top's order left 13 voids' barriers unchanged, 12 of them in metallic glasses. Three more, in trial cells of nitrides, gave no comparison, as the repeat found a lower start. No larger cell was tried.", "the_host": {"cells": "3 periodic cells with no surface, chosen from four or five for a low energy and no strong Bragg peak, though so small a cell can be partly ordered or demixed. Learned potentials quenched them from the melt (NEP89, under 1 GPa, at about 100 and 500 K/ps; PET-MAD-S 1.6 at about 200 K/ps), with springs to keep hot anions from pairing. The learned PET-MAD-S 1.6 annealed each briefly and kept whichever of 430 or more local disturbances, swaps of unlike atoms among them, lowered it, and r²SCAN relaxed it to about zero stress. Such a glass can still settle further, and a deposited film can be more porous, less pure or crystalline.", "atoms_in_a_cell": {"N": 54, "Si": 12, "Zr": 46}, "in_r²SCAN_without_spin": {"density_g_cm3": 5.44, "one_cell's_rough_bulk_modulus_GPa": 140, "states_at_the_Fermi_level_per_eV_and_atom": 0.15}}, "over_the_hops": {"on_Zr_sites": {"substitution_energy_eV": {"count": 4, "mean": {"r²SCAN": 3.01, "PBEsol": 3.2, "RPBE": 2.76}, "r²SCAN's_range": [1.15, 5.11], "r²SCAN's_standard_error": 0.82, "methods'_agreement_beyond_0.05_eV": {"on_each_member's_sign": {"agree": 4, "disagree": 0}, "on_each_pair's_order": {"agree": 6, "disagree": 0}}}, "activation_over_the_host's_own_atom_eV": {"count": 3, "mean": {"r²SCAN": -1.37, "PBEsol": -1.58, "RPBE": -1.39}, "r²SCAN's_range": [-0.71], "r²SCAN's_standard_error": 0.36, "methods'_agreement_beyond_0.05_eV": {"on_each_member's_sign": {"agree": 3, "disagree": 0}, "on_each_pair's_order": {"agree": 3, "disagree": 0}}}}}, "hops": [{"hop": 1, "cell": 1, "between_sites_of": "Zr", "doubts": ["At the start, the guest lies over 1 Å from its place in the hop of the host's own atom."], "substitution_energy_eV": {"r²SCAN": 2.58, "PBEsol": 2.72, "RPBE": 2.31}, "activation_over_the_host's_own_atom_eV": {"r²SCAN": -1.46, "PBEsol": -1.71, "RPBE": -1.5}, "barrier_of_the_host's_own_atom_eV": {"r²SCAN": 2.61, "PBEsol": 2.78, "RPBE": 2.51}, "vacancy's_formation_energy_with_no_guest_eV": {"r²SCAN": 1.91, "PBEsol": 2.04, "RPBE": 1.53}, "in_r²SCAN": {"with_no_vacancy": {"distance_from_the_site_Å": 0.8, "neighbours": {"N": {"count": 2, "shortest_Å": 2.19, "mean_Å": 2.2}, "Si": {"count": 1, "shortest_Å": 2.34, "mean_Å": 2.34}, "Zr": {"count": 5, "shortest_Å": 2.75, "mean_Å": 2.97}}, "charge_e": -0.57, "volume_Å³": 20.8, "moment_μB": 0.0}, "at_the_start": {"neighbours": {"N": {"count": 2, "shortest_Å": 2.14, "mean_Å": 2.33}, "Si": {"count": 1, "shortest_Å": 2.4, "mean_Å": 2.4}, "Zr": {"count": 5, "shortest_Å": 2.6, "mean_Å": 3.17}}, "charge_e": -0.37, "volume_Å³": 23.3, "moment_μB": 0.0, "cell's_moment_μB": 0.8, "atoms_near": "N 1.71 1.28 -0.12; Si -1.41 -1.94 0.14; N -1.84 0.99 1.40; Zr -0.60 -0.59 -2.46; Zr -2.93 0.38 -0.28; Zr 2.73 0.29 -1.53; N 1.62 -2.72 0.65; N -0.19 -1.32 2.98; N 1.50 -0.65 -2.96; N -2.56 0.33 -2.30; Zr -1.16 0.55 3.30; Zr 2.63 1.91 1.52"}, "at_the_top": {"neighbours": {"N": {"count": 2, "shortest_Å": 2.09, "mean_Å": 2.14}, "Si": {"count": 1, "shortest_Å": 2.51, "mean_Å": 2.51}, "Zr": {"count": 5, "shortest_Å": 2.78, "mean_Å": 3.16}}, "charge_e": -0.18, "volume_Å³": 22.8, "moment_μB": 0.0, "cell's_moment_μB": 0.5, "atoms_near": "N 1.87 0.88 -0.35; N -1.72 0.54 1.24; Si -1.16 -2.22 -0.02; Zr -0.48 -0.95 -2.56; Zr -2.86 0.00 -0.45; N -0.07 -1.73 2.84; Zr -1.05 0.17 3.17; Zr 2.90 -0.12 -1.72; Zr 2.77 1.47 1.34; N -2.45 -0.07 -2.46; Si 0.05 2.79 2.19; N 1.72 -3.10 0.47"}, "moving_most_across_the_top": "the guest", "at_the_end": {"neighbours": {"N": {"count": 1, "shortest_Å": 2.42, "mean_Å": 2.42}, "Si": {"count": 2, "shortest_Å": 2.38, "mean_Å": 2.45}, "Zr": {"count": 5, "shortest_Å": 2.85, "mean_Å": 3.14}}, "charge_e": -0.7, "volume_Å³": 22.7, "moment_μB": 0.0}, "jump_Å": 2.46, "neighbours_left_behind": 5, "other_atoms_that_moved_over_1_Å": [], "band": [[0.0, 0.0], [0.5, 0.11], [0.9, -0.06], [1.2, -0.08], [1.6, -0.08], [2.0, -0.18], [2.3, -0.44], [2.5, -0.49]], "other_bands'_tops_eV": ["0.11"], "moved_with_spin": false, "rise_in_the_cell's_pressure_from_start_to_top_GPa": -0.26, "estimated_change_at_a_relaxed_volume_eV": {"barrier": 0.0}}}, {"hop": 2, "cell": 2, "between_sites_of": "Zr", "doubts": ["Some of these results are doubtful; see the notes after them."], "substitution_energy_eV": {"r²SCAN": 3.21, "PBEsol": 3.48, "RPBE": 3.0}, "activation_over_the_host's_own_atom_eV": {"r²SCAN": -0.71, "PBEsol": -0.85, "RPBE": -0.81}, "barrier_of_the_host's_own_atom_eV": {"r²SCAN": 2.05, "PBEsol": 2.2, "RPBE": 1.78}, "vacancy's_formation_energy_with_no_guest_eV": {"r²SCAN": 2.21, "PBEsol": 2.77, "RPBE": 2.02}, "in_r²SCAN": {"with_no_vacancy": {"distance_from_the_site_Å": 0.9, "neighbours": {"N": {"count": 3, "shortest_Å": 2.15, "mean_Å": 2.23}, "Si": {"count": 1, "shortest_Å": 2.34, "mean_Å": 2.34}, "Zr": {"count": 5, "shortest_Å": 2.86, "mean_Å": 2.99}}, "charge_e": -0.21, "volume_Å³": 18.3, "moment_μB": 0.0}, "at_the_start": {"neighbours": {"N": {"count": 3, "shortest_Å": 2.1, "mean_Å": 2.19}, "Si": {"count": 1, "shortest_Å": 2.29, "mean_Å": 2.29}, "Zr": {"count": 6, "shortest_Å": 2.9, "mean_Å": 3.2}}, "charge_e": -0.09, "volume_Å³": 18.9, "moment_μB": 0.0}, "at_the_top": {"neighbours": {"N": {"count": 1, "shortest_Å": 2.09, "mean_Å": 2.09}, "Si": {"count": 1, "shortest_Å": 2.27, "mean_Å": 2.27}, "Zr": {"count": 6, "shortest_Å": 3.04, "mean_Å": 3.27}}, "charge_e": -0.44, "volume_Å³": 22.5, "moment_μB": 0.0, "atoms_near": "N 0.99 0.69 1.71; Si -1.11 0.48 -1.92; N 2.24 0.06 -1.39; Zr 1.32 -1.60 -2.22; Zr -2.22 2.22 0.00; Zr -1.66 -2.21 -1.51; Si -2.96 -0.93 0.96; N -0.39 3.31 -0.29; Zr 0.24 2.59 2.12; Zr 0.38 -0.50 3.32; N 0.32 -3.24 -1.07; N 0.24 -2.48 2.51; Zr 3.04 0.39 1.83"}, "moving_most_across_the_top": "the guest", "at_the_end": {"neighbours": {"N": {"count": 1, "shortest_Å": 2.13, "mean_Å": 2.13}, "Si": {"count": 2, "shortest_Å": 2.41, "mean_Å": 2.45}, "Zr": {"count": 6, "shortest_Å": 2.93, "mean_Å": 3.19}}, "charge_e": -0.55, "volume_Å³": 21.3, "moment_μB": 0.0}, "jump_Å": 2.44, "neighbours_left_behind": 5, "other_atoms_that_moved_over_1_Å": [], "band": [[0.0, 0.0], [0.4, 0.05], [0.9, 0.19], [1.5, 0.24], [2.3, -0.21], [2.4, -0.32], [2.4, -0.42]], "other_bands'_tops_eV": ["0.30"], "moved_with_spin": false, "rise_in_the_cell's_pressure_from_start_to_top_GPa": 0.19, "estimated_change_at_a_relaxed_volume_eV": {"barrier": 0.0}}, "notes_on_the_results": {"doubts": ["At the end, the guest lies over 1 Å from its place in the hop of the host's own atom."]}}, {"hop": 3, "cell": 2, "between_sites_of": "Zr", "left_the_site": "With no vacancy beside it, the guest slid 2.0 Å off the site.", "no_binding": "The guest's places with and without the vacancy are 3.0 Å apart, so the difference between two sites would count as binding.", "doubts": ["At the start, the guest lies over 1 Å from its place in the hop of the host's own atom."], "substitution_energy_eV": {"r²SCAN": 1.15, "PBEsol": 1.6, "RPBE": 1.09}, "barrier_of_the_host's_own_atom_eV": {"r²SCAN": 0.39, "PBEsol": 0.32, "RPBE": 0.45}, "vacancy's_formation_energy_with_no_guest_eV": {"r²SCAN": 4.47, "PBEsol": 4.95, "RPBE": 3.87}, "in_r²SCAN": {"with_no_vacancy": {"distance_from_the_site_Å": 2.0, "neighbours": {"N": {"count": 1, "shortest_Å": 2.32, "mean_Å": 2.32}, "Si": {"count": 2, "shortest_Å": 2.39, "mean_Å": 2.44}, "Zr": {"count": 5, "shortest_Å": 2.89, "mean_Å": 3.07}}, "charge_e": -0.71, "volume_Å³": 21.9, "moment_μB": 0.0}, "at_the_start": {"neighbours": {"N": {"count": 2, "shortest_Å": 2.13, "mean_Å": 2.16}, "Zr": {"count": 6, "shortest_Å": 2.75, "mean_Å": 3.15}}, "charge_e": -0.09, "volume_Å³": 22.1, "moment_μB": 0.0, "atoms_near": "N -1.32 1.46 0.82; N 1.51 -1.53 -0.39; Zr -0.75 -0.13 2.65; N 0.80 -0.12 -2.65; Zr 2.40 -0.56 1.35; N -2.44 -0.55 -1.40; N -2.05 -1.54 1.68; Zr -1.29 0.44 -2.77; Zr 0.05 2.75 1.78; Zr 2.82 -0.56 -1.77; N 1.25 -0.55 3.12; N 3.31 0.86 -0.25; Si -2.81 2.06 0.06; Zr 0.69 -3.35 -1.05"}, "at_the_top": {"neighbours": {"N": {"count": 4, "shortest_Å": 2.19, "mean_Å": 2.34}, "Zr": {"count": 7, "shortest_Å": 2.92, "mean_Å": 3.1}}, "charge_e": 0.18, "volume_Å³": 18.5, "moment_μB": 0.2, "cell's_moment_μB": 0.2}, "moving_most_across_the_top": "N, 2.7 Å from the guest", "at_the_end": {"neighbours": {"N": {"count": 4, "shortest_Å": 2.09, "mean_Å": 2.16}, "Zr": {"count": 7, "shortest_Å": 2.86, "mean_Å": 3.13}}, "charge_e": 0.49, "volume_Å³": 16.5, "moment_μB": 0.0}, "jump_Å": 1.09, "neighbours_left_behind": 2, "other_atoms_that_moved_over_1_Å": ["N 1.6", "Si 1.1"], "band": [[0.0, 0.0], [0.2, 0.39], [0.3, 1.21], [0.5, 1.29], [0.9, 1.35], [1.1, 1.26], [1.1, 1.34], [1.0, 1.63], [1.0, 1.86], [1.1, 1.77], [1.1, 1.68]], "moved_with_spin": false, "rise_in_the_cell's_pressure_from_start_to_top_GPa": 0.64, "estimated_change_at_a_relaxed_volume_eV": {"barrier": -0.03}}}, {"hop": 4, "cell": 3, "between_sites_of": "Zr", "doubts": ["Some of these results are doubtful; see the notes after them."], "substitution_energy_eV": {"r²SCAN": 5.11, "PBEsol": 4.99, "RPBE": 4.63}, "barrier_of_the_host's_own_atom_eV": {"r²SCAN": 2.83, "PBEsol": 2.83, "RPBE": 2.58}, "vacancy's_formation_energy_with_no_guest_eV": {"r²SCAN": 5.22, "PBEsol": 5.4, "RPBE": 4.23}, "in_r²SCAN": {"with_no_vacancy": {"distance_from_the_site_Å": 0.6, "neighbours": {"N": {"count": 4, "shortest_Å": 2.07, "mean_Å": 2.15}, "Zr": {"count": 4, "shortest_Å": 2.83, "mean_Å": 3.18}}, "charge_e": 0.6, "volume_Å³": 18.5, "moment_μB": 0.0}, "at_the_start": {"neighbours": {"N": {"count": 4, "shortest_Å": 2.04, "mean_Å": 2.14}, "Zr": {"count": 3, "shortest_Å": 2.84, "mean_Å": 2.98}}, "charge_e": 0.62, "volume_Å³": 18.1, "moment_μB": 0.0, "atoms_near": "N 1.32 0.52 -1.47; N 0.62 1.81 0.88; N -1.27 -0.87 1.44; N -1.03 -1.28 -1.61; Zr -0.60 0.60 -2.71; Zr -2.44 -1.46 -0.06; N 1.86 -1.94 1.26; Zr 2.10 2.37 -0.79"}, "at_the_top": {"neighbours": {"N": {"count": 4, "shortest_Å": 2.06, "mean_Å": 2.15}, "Zr": {"count": 3, "shortest_Å": 2.83, "mean_Å": 3.02}}, "charge_e": 0.6, "volume_Å³": 18.6, "moment_μB": 0.0, "atoms_near": "N 1.28 0.63 -1.48; N 0.65 1.74 0.92; N -1.25 -0.92 1.45; N -1.11 -1.31 -1.62; Zr -0.54 0.64 -2.70; Zr -2.45 -1.50 0.00; N 1.87 -2.00 1.35; Zr 2.15 2.47 -0.80"}, "moving_most_across_the_top": "Si, 5.6 Å from the guest", "at_the_end": {"neighbours": {"N": {"count": 4, "shortest_Å": 2.06, "mean_Å": 2.11}, "Zr": {"count": 6, "shortest_Å": 3.04, "mean_Å": 3.29}}, "charge_e": 0.6, "volume_Å³": 16.9, "moment_μB": 0.0}, "jump_Å": 3.22, "neighbours_left_behind": 5, "other_atoms_that_moved_over_1_Å": ["Si 1.8"], "band": [[0.0, 0.0], [0.1, 0.16], [0.1, 0.45], [0.0, -0.28], [0.6, -0.3], [1.3, -0.52], [1.4, -0.32], [1.8, -0.38], [2.8, -0.09], [3.1, -0.69], [3.2, -0.91]], "other_bands'_tops_eV": ["1.26 (unfinished)"], "moved_with_spin": false, "rise_in_the_cell's_pressure_from_start_to_top_GPa": 0.37, "estimated_change_at_a_relaxed_volume_eV": {"barrier": -0.04}}, "notes_on_the_results": {"doubts": ["The motion across the top is chiefly that of other atoms, so the barrier of the hopping atom's own step may differ.", "At the start, a host atom lies over 1 Å from its place in the hop of the host's own atom.", "At the end, a host atom lies over 1 Å from its place in the hop of the host's own atom."]}}], "run_times": ["r²SCAN relaxations and elastic bands in our DFT code, for a hop into a vacancy, 4 runs (111 atoms): 23 to 46 s each on one H200.", "searches for lower electronic states, and single points in r²SCAN, PBEsol and RPBE, in our DFT code, 7 runs (111 to 112 atoms): 25 to 129 s each on one H200.", "a search for paths on the learned potential PET-MAD-S 1.6, 4 runs (111 atoms): 373 to 816 s each on 4 vCPUs (AMD EPYC, Intel Xeon).", "r²SCAN relaxations and elastic bands in our DFT code, for a hop into a vacancy, 4 runs (111 atoms): 49 to 103 s each on one H100.", "searches for lower electronic states, and single points in r²SCAN, PBEsol and RPBE, in our DFT code, 8 runs (111 to 112 atoms): 28 to 152 s each on one H100.", "r²SCAN relaxations in our DFT code, of a guest on the host's site, 4 runs (112 atoms): 174 to 199 s each on 8 vCPUs (AMD EPYC 9755).", "r²SCAN relaxation of an element's crystal in our DFT code, 2 runs (1 to 2 atoms): 9 to 12 s each on 8 vCPUs (AMD EPYC).", "PBEsol relaxation of an element's crystal in our DFT code, 2 runs (1 to 2 atoms): 8 to 9 s each on 8 vCPUs (AMD EPYC).", "RPBE relaxation of an element's crystal in our DFT code, 2 runs (1 to 2 atoms): 8 to 9 s each on 8 vCPUs (AMD EPYC)."]}